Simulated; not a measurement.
{"material": "ZrO2, as a (001) film at +2% biaxial strain", "series": ["Fluorite oxides, in a cell of 32 formula units, as a (001) film at +2% strain: the host changes", "ZrO2, in a cell of 32 formula units, as a (001) film: the strain changes", "ZrO2, in a cell of 32 formula units, as a film at +2% strain: the film's plane changes"], "method": "Plane-wave PAW DFT in our DFT code, with static nuclei, in a neutral periodic cell of 32 formula units, Zr32O64. Structures were searched with the learned potential PET-MAD, which also proposed the steps, and relaxed on r²SCAN+rVV10's forces at the k-point (¼, ¼, ¼). Values in r²SCAN, PBEsol and LDA are each relaxed again in that functional, on its own lattice, and HSE06's are single points on the r²SCAN+rVV10 structures. Energies, gaps and charges are taken on four k-points that include Γ, after a search for lower electronic states, which also tries spin in the main method, and in the others if the gap is narrow. A gap is between the last filled and the first empty level there, a defect's included. The smooth cutoff is centred at 570 eV, or 510 eV in HSE06. The film is a bulk cell with no surfaces, whose plane is held at this strain from the same composition's stress-free polar phase (positive is tensile). It can stretch and shear out of that plane. The polar phase's long axis is a, its polar and spacer layers alternate along b, and its polar axis is c. Space groups are those of the pure oxides. Each phase was tested for a plateau by relaxing its atoms further, towards 0.001 eV/Å, and then its cell if they moved, and any fall of over 0.5 meV per formula unit was kept. The RPA (with screening to 400 eV) and G₀W₀ are single points on r²SCAN's orbitals, with the r²SCAN+rVV10 structures folded back to their small cells (4×4×4 k-points for 12 atoms). Coordinations are Hoppe's effective ones, with their weighted bond lengths. Each rival phase is clamped to the same plane, in the lowest of the orientations that fit it best. The polar phase has the film's named orientation, and is listed again in its own lowest one, which is the fair match for its rivals. Lattices are in the first one's axes. The other methods keep the main one's orientations, which needn't be their lowest, as the functionals differ in how far they favour a denser one. A phase that wasn't found may last in an orientation that fits less well. Two cells' levels are lined up by the mean electrostatic potential at their O atoms. There is no vibrational, surface or interface energy.", "known_errors": ["The checks against measurements give mean differences, for r²SCAN+rVV10 unless another method is named. Our marks were set beforehand. A value's is in brackets, and changes between compositions or stresses have to be within 50% of their size, with 80% going the right way.", "The polar phase's lattice constants, against measured ones of HfO2 with Ce, Y or Zr and of ZrO2: 0.6% off on 16 values (mark 1%). This met our marks.", "The HSE06 gap, against a film of Hf0.5Zr0.5O2: 6% too high on 1 value (mark 10%). This met our marks.", "The tetragonal phase's energy over the monoclinic's at 0 K, against the heats of that change in hot HfO2 and ZrO2: 28% too high on 2 values (mark 30%); the change is 98% off. This missed our marks.", "Whether the dopants with which one lab found a high remanent polarisation (Y, La, Sr, Ba, Nd, Sm and Er) favour polar over monoclinic HfO2, at 6.25%, more than those with a low one (Al, Ga, In, Mg, Co and Ni): 42 of 42 pairs go the right way. This met our marks. The order within either group wasn't tested.", "Which way HfO2's phases move with more Y, Sr, Ba, Mg or Ce, against experiment: 5 of 6 go the right way. This met our marks. The wrong one is Mg's.", "Other dopants weren't checked, nor the effects of vacancies or strain.", "VASP's r²SCAN+rVV10 differs by 6% on 23 energies (of 36 meV per formula unit on average).", "In undoped crystals, on 33 energies (of 47 meV per formula unit on average), the differences from the RPA are 6% for r²SCAN+rVV10, 33% for r²SCAN, 13% for PBEsol, 35% for LDA and 50% for HSE06.", "A doped cell's stress-free phases are searched twice, the second time harder. So a lower form may remain.", "Another quasi-random arrangement of the dopants changed 84 energies between phases by 24% on average, and 28 meV per formula unit at most."], "doubts": ["Some of these results are doubtful; see the notes after them."], "energy_over_the_polar_phase_meV_per_formula_unit": {"monoclinic (P2₁/c)": {"r²SCAN+rVV10": -64.8, "r²SCAN": -81.5, "PBEsol": -83.5, "LDA": -71.6, "HSE06": -100.4, "RPA@r²SCAN": -81.3, "methods_agree_on_the_sign": "yes"}, "antipolar orthorhombic (Pbca)": {"r²SCAN+rVV10": -19.5, "r²SCAN": -12.6, "PBEsol": -17.0, "LDA": -21.1, "HSE06": -8.9, "methods_agree_on_the_sign": "yes"}, "tetragonal (P4₂/nmc)": {"r²SCAN+rVV10": -13.9, "r²SCAN": -30.3, "LDA": -19.2, "HSE06": -47.5, "methods_agree_on_the_sign": "yes among these, but there is no value in PBEsol"}, "best-oriented polar": {"r²SCAN+rVV10": -11.3, "r²SCAN": -11.4, "PBEsol": -10.3, "LDA": -9.6, "HSE06": -12.4, "RPA@r²SCAN": -14.8, "methods_agree_on_the_sign": "yes"}}, "lowest_of_these": {"r²SCAN+rVV10": "monoclinic", "r²SCAN": "monoclinic", "PBEsol": "monoclinic", "LDA": "monoclinic", "HSE06": "monoclinic"}, "changes": {"from": "ZrO2, as a (001) film at 0% biaxial strain", "the monoclinic (P2₁/c) phase's energy over that of the polar phase in the film's named orientation, in meV per formula unit": {"r²SCAN+rVV10": -34.5, "r²SCAN": -37.8, "PBEsol": -36.0, "LDA": -36.0, "HSE06": -47.7, "RPA@r²SCAN": -47.2, "methods_agree_on_the_sign": "yes"}, "the antipolar orthorhombic (Pbca) phase's energy over that of the polar phase in the film's named orientation, in meV per formula unit": {"r²SCAN+rVV10": -6.3, "r²SCAN": -3.7, "PBEsol": -6.4, "LDA": -8.1, "HSE06": -2.5, "methods_agree_on_the_sign": "yes"}, "the tetragonal (P4₂/nmc) phase's energy over that of the polar phase in the film's named orientation, in meV per formula unit": {"r²SCAN+rVV10": -46.4, "r²SCAN": -64.8, "LDA": -41.9, "HSE06": -84.5, "methods_agree_on_the_sign": "yes among these, but there is no value in PBEsol"}, "the best-oriented polar phase's energy over that of the polar phase in the film's named orientation, in meV per formula unit": {"r²SCAN+rVV10": -11.3, "r²SCAN": -11.4, "PBEsol": -10.3, "LDA": -9.6, "HSE06": -12.4, "RPA@r²SCAN": -14.8, "methods_agree_on_the_sign": "yes"}, "the polar phase's gap, in eV": {"r²SCAN+rVV10": 0.0, "r²SCAN": 0.04, "PBEsol": 0.01, "LDA": -0.03, "HSE06": 0.0, "G₀W₀@r²SCAN": -0.02, "methods_agree_on_the_sign": "too close to tell"}, "the polar phase's last filled and first empty levels, in eV": {"HSE06": [-0.02, -0.02]}}, "phases": {"polar orthorhombic (Pca2₁)": {"search": "PET-MAD relaxed 1 start, of which 1 kept this phase, and r²SCAN+rVV10 refined 1.", "r²SCAN+rVV10": {"a_b_c_A": [5.376, 5.162, 5.025], "volume_per_cation_site_A3": 34.86, "by_element": {"Zr": {"coordination": 6.6, "bond_A": 2.157, "bader_charge_e": 2.69}, "O": {"coordination": 3.3, "bond_A": 2.157, "bader_charge_e": -1.35}}, "mean_anion_shifts_from_fluorite_A": {"tetragonal_along_a": 0.382, "polar_along_c": 0.263, "antipolar_along_c": 0.262}, "mean_stress_in_the_plane_GPa": 8.0}, "r²SCAN": {"a_b_c_A": [5.392, 5.173, 5.043]}, "PBEsol": {"a_b_c_A": [5.362, 5.152, 5.01]}, "LDA": {"a_b_c_A": [5.318, 5.117, 4.964]}, "gap_eV": {"r²SCAN+rVV10": 4.4, "r²SCAN": 4.44, "PBEsol": 3.88, "LDA": 3.87, "HSE06": 5.52, "G₀W₀@r²SCAN": 5.74}}, "monoclinic (P2₁/c)": {"search": "PET-MAD relaxed 5 starts, of which 5 kept this phase, and r²SCAN+rVV10 refined 1.", "r²SCAN+rVV10": {"a_b_c_A": [5.376, 5.162, 5.155], "angles_deg": [90.0, 99.6, 90.0], "volume_per_cation_site_A3": 35.27, "by_element": {"Zr": {"coordination": 6.7, "bond_A": 2.14, "bader_charge_e": 2.68}, "O": {"coordination": 3.4, "bond_A": 2.142, "bader_charge_e": -1.34}}, "mean_stress_in_the_plane_GPa": -0.1}, "r²SCAN": {"a_b_c_A": [5.392, 5.173, 5.167], "angles_deg": [90.0, 99.6, 90.0]}, "PBEsol": {"a_b_c_A": [5.362, 5.152, 5.147], "angles_deg": [90.0, 99.9, 90.0]}, "LDA": {"a_b_c_A": [5.318, 5.117, 5.109], "angles_deg": [90.0, 100.0, 90.0]}, "gap_eV": {"r²SCAN+rVV10": 4.2, "r²SCAN": 4.24, "PBEsol": 3.65, "LDA": 3.63, "HSE06": 5.28}, "last_filled_and_first_empty_levels'_shifts_from_the_polar_phase_eV": {"HSE06": [0.05, -0.2]}}, "antipolar orthorhombic (Pbca)": {"search": "PET-MAD relaxed 2 starts, of which 2 kept this phase, and r²SCAN+rVV10 refined 1.", "r²SCAN+rVV10": {"a_b_c_A": [5.376, 5.162, 4.951], "volume_per_cation_site_A3": 34.35, "by_element": {"Zr": {"coordination": 6.8, "bond_A": 2.163, "bader_charge_e": 2.69}, "O": {"coordination": 3.4, "bond_A": 2.161, "bader_charge_e": -1.34}}, "mean_stress_in_the_plane_GPa": 7.4}, "r²SCAN": {"a_b_c_A": [5.392, 5.173, 4.964]}, "PBEsol": {"a_b_c_A": [5.362, 5.152, 4.939]}, "LDA": {"a_b_c_A": [5.318, 5.117, 4.902]}, "gap_eV": {"r²SCAN+rVV10": 4.25, "r²SCAN": 4.24, "PBEsol": 3.71, "LDA": 3.73, "HSE06": 5.36}, "last_filled_and_first_empty_levels'_shifts_from_the_polar_phase_eV": {"HSE06": [-0.13, -0.3]}}, "tetragonal (P4₂/nmc)": {"search": "PET-MAD relaxed 1 start, of which 1 kept this phase, and r²SCAN+rVV10 refined 1.", "r²SCAN+rVV10": {"a_b_c_A": [5.376, 5.162, 5.138], "angles_deg": [90.0, 98.8, 90.0], "volume_per_cation_site_A3": 35.23, "by_element": {"Zr": {"coordination": 6.5, "bond_A": 2.134, "bader_charge_e": 2.68}, "O": {"coordination": 3.3, "bond_A": 2.137, "bader_charge_e": -1.34}}, "mean_stress_in_the_plane_GPa": 0.4}, "r²SCAN": {"a_b_c_A": [5.392, 5.173, 5.155], "angles_deg": [90.0, 99.0, 90.0]}, "LDA": {"a_b_c_A": [5.318, 5.117, 5.093], "angles_deg": [90.0, 99.3, 90.0]}, "gap_eV": {"r²SCAN+rVV10": 4.58, "r²SCAN": 4.61, "LDA": 4.02, "HSE06": 5.72}, "last_filled_and_first_empty_levels'_shifts_from_the_polar_phase_eV": {"HSE06": [-0.13, 0.07]}}, "best-oriented polar": {"search": "PET-MAD relaxed 2 starts, of which 2 kept this phase, and r²SCAN+rVV10 refined 2.", "r²SCAN+rVV10": {"a_b_c_A": [5.376, 5.162, 5.0], "volume_per_cation_site_A3": 34.69, "by_element": {"Zr": {"coordination": 6.6, "bond_A": 2.155, "bader_charge_e": 2.69}, "O": {"coordination": 3.4, "bond_A": 2.154, "bader_charge_e": -1.35}}, "mean_stress_in_the_plane_GPa": 6.3}, "r²SCAN": {"a_b_c_A": [5.392, 5.173, 5.015]}, "PBEsol": {"a_b_c_A": [5.362, 5.152, 4.987]}, "LDA": {"a_b_c_A": [5.318, 5.117, 4.946]}, "gap_eV": {"r²SCAN+rVV10": 4.3, "r²SCAN": 4.33, "PBEsol": 3.76, "LDA": 3.76, "HSE06": 5.41}, "last_filled_and_first_empty_levels'_shifts_from_the_polar_phase_eV": {"HSE06": [-0.02, -0.13]}}, "non-polar orthorhombic (Pbcn)": {"not_found": "It wasn't found without stress, so it wasn't tried as a film."}}, "r²SCAN+rVV10_structure_of_the_polar_phase": {"cell_A": [[10.752, 0.0, 0.0], [0.0, 10.324, 0.0], [-0.003, -0.002, 10.05]], "fractional_positions": {"Zr": "0.0149 0.0074 0.0000; 0.0148 0.0074 0.5000; 0.9852 0.2427 0.2500; 0.9852 0.2426 0.7500; 0.0149 0.5074 0.0000; 0.0149 0.5074 0.5000; 0.9852 0.7427 0.2500; 0.9852 0.7426 0.7500; 0.2351 0.0073 0.2500; 0.2351 0.0073 0.7500; 0.2649 0.2426 0.0000; 0.2649 0.2426 0.5000; 0.2351 0.5073 0.2500; 0.2351 0.5073 0.7500; 0.2649 0.7427 0.0000; 0.2649 0.7426 0.5000; 0.5149 0.0074 0.0000; 0.5148 0.0074 0.5000; 0.4852 0.2426 0.2500; 0.4852 0.2427 0.7500; 0.5148 0.5074 0.0000; 0.5148 0.5074 0.5000; 0.4852 0.7427 0.2500; 0.4852 0.7426 0.7500; 0.7351 0.0073 0.2500; 0.7351 0.0073 0.7500; 0.7649 0.2426 0.0000; 0.7649 0.2426 0.5000; 0.7351 0.5073 0.2500; 0.7351 0.5073 0.7500; 0.7649 0.7426 0.0000; 0.7649 0.7426 0.5000", "O": "0.1389 0.1407 0.1251; 0.1111 0.1407 0.3751; 0.1389 0.1407 0.6251; 0.1111 0.1407 0.8751; 0.0677 0.4072 0.1772; 0.1822 0.4072 0.4273; 0.0677 0.4072 0.6772; 0.1822 0.4072 0.9272; 0.1389 0.6407 0.1251; 0.1111 0.6407 0.3751; 0.1389 0.6407 0.6251; 0.1111 0.6407 0.8751; 0.0677 0.9072 0.1772; 0.1822 0.9072 0.4273; 0.0677 0.9072 0.6772; 0.1822 0.9072 0.9272; 0.3889 0.1093 0.1250; 0.3611 0.1093 0.3750; 0.3889 0.1093 0.6251; 0.3611 0.1093 0.8750; 0.3178 0.3428 0.1773; 0.4322 0.3428 0.4272; 0.3178 0.3428 0.6773; 0.4322 0.3428 0.9272; 0.3889 0.6093 0.1250; 0.3611 0.6093 0.3750; 0.3889 0.6093 0.6250; 0.3611 0.6093 0.8751; 0.3178 0.8428 0.1773; 0.4322 0.8428 0.4272; 0.3178 0.8428 0.6773; 0.4322 0.8428 0.9272; 0.6389 0.1407 0.1251; 0.6111 0.1407 0.3751; 0.6389 0.1407 0.6251; 0.6111 0.1407 0.8751; 0.5677 0.4072 0.1772; 0.6822 0.4072 0.4272; 0.5677 0.4072 0.6772; 0.6822 0.4072 0.9272; 0.6389 0.6407 0.1251; 0.6111 0.6407 0.3751; 0.6389 0.6407 0.6251; 0.6111 0.6407 0.8751; 0.5677 0.9072 0.1772; 0.6822 0.9072 0.4273; 0.5677 0.9072 0.6772; 0.6822 0.9072 0.9273; 0.8889 0.1093 0.1250; 0.8611 0.1093 0.3750; 0.8889 0.1093 0.6250; 0.8611 0.1093 0.8750; 0.8178 0.3428 0.1773; 0.9322 0.3428 0.4272; 0.8178 0.3428 0.6773; 0.9322 0.3428 0.9272; 0.8889 0.6093 0.1251; 0.8611 0.6093 0.3750; 0.8889 0.6093 0.6250; 0.8611 0.6093 0.8750; 0.8178 0.8428 0.1773; 0.9322 0.8428 0.4272; 0.8178 0.8428 0.6773; 0.9322 0.8428 0.9272"}}, "notes_on_the_results": {"doubts": ["The cell that is listed as tetragonal is so only on average. It has distorted with the cell's own period, and only 0% of the Hf and Zr that could have eight bonds keep them. An undistorted tetragonal phase would lie higher.", "In PBEsol, the tetragonal phase distorted past our own limits for counting it as that phase. It ended 0.42 Å rms from the pure tetragonal phase, with 16 atoms over 0.7 Å from its sites, and 29% of the way to the antipolar phase.", "The single point of the tetragonal phase gave no value in RPA."]}, "run_times": ["one phase's search with PET-MAD, and its r²SCAN+rVV10 relaxations in our DFT code, 5 runs (96 atoms): 53 to 155 s each on 4 vCPUs (AMD EPYC).", "tighter r²SCAN+rVV10 relaxations of the phases in our DFT code, 6 runs (96 atoms): 37 to 104 s each on 8 vCPUs (AMD EPYC, Intel Xeon).", "one phase's r²SCAN+rVV10 relaxations in our DFT code as a clamped film, with starts and steps from PET-MAD, 5 runs (96 atoms): 41 to 73 s each on 16 vCPUs (AMD EPYC).", "r²SCAN+rVV10 single points in our DFT code, with a search for lower electronic states and Bader charges (96 atoms): 444 s on 16 vCPUs (AMD EPYC).", "the phases, bands and saddle relaxed again in r²SCAN, in our DFT code, with steps from PET-MAD (96 atoms): 3,573 s on 16 vCPUs (AMD EPYC).", "tighter r²SCAN relaxations of the phases in our DFT code (96 atoms): 434 s on 8 vCPUs (Intel Xeon).", "r²SCAN single points in our DFT code, with a search for lower electronic states (96 atoms): 412 s on 8 vCPUs (AMD EPYC).", "the phases, bands and saddle relaxed again in PBEsol, in our DFT code, with steps from PET-MAD (96 atoms): 2,112 s on 16 vCPUs (AMD EPYC).", "tighter PBEsol relaxations of the phases in our DFT code (96 atoms): 244 s on 8 vCPUs (AMD EPYC).", "PBEsol single points in our DFT code, with a search for lower electronic states (96 atoms): 44 s on 16 vCPUs (AMD EPYC).", "the phases, bands and saddle relaxed again in LDA, in our DFT code, with steps from PET-MAD (96 atoms): 810 s on 16 vCPUs (AMD EPYC).", "tighter LDA relaxations of the phases in our DFT code (96 atoms): 467 s on 8 vCPUs (Intel Xeon).", "LDA single points in our DFT code, with a search for lower electronic states (96 atoms): 52 s on 16 vCPUs (AMD EPYC).", "HSE06 single points in our DFT code, with a search for lower electronic states (96 atoms): 59 s on one H200.", "single point with r²SCAN, then the RPA, in our DFT code, 4 runs (12 atoms): 17 to 22 s each on one H200.", "single points in our DFT code, with no result: 1 s on one H200.", "single point with r²SCAN, then the RPA, in our DFT code, 2 runs (12 atoms): 16 to 21 s each on one H100.", "single point with r²SCAN, then GW, in our DFT code (12 atoms): 14 s on one H200."]}